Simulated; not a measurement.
{"formula": "CoFeF6", "space_group": "P-1", "property": "infrared spectrum", "method": {"name": "r²SCAN+U (U = 2.3 eV on Co and 2.5 eV on Fe), from the harmonic vibrations at Γ and the Born charges, with those charges from Berry phases, and with the electronic permittivity in HSE06", "program": "dft", "known_error": "In our tests of r²SCAN on 200 measured infrared and Raman lines of 41 crystals, half of the frequencies were within 1.6% and nine in ten within 7%, soft ones worst, but no intensity was compared with a measurement; none of those tests was on a magnet."}, "notes": ["In our tests HSE06's electronic permittivity was 5% below the measured one in MnO, and 7 to 25% below PBEsol+U's in four oxides.", "By symmetry, the optical modes are 9Ag, seen in Raman spectra alone; and 12Au, seen in infrared spectra alone.", "Only a few kinds of bond are examined in naming a mode's motion, so it may also stretch others.", "The lines are at their harmonic, transverse frequencies. Stability away from Γ wasn't calculated. Intensities are areas, averaged over directions and for a mole of the formula as it's written. A relative one has the largest as 100, and is null where symmetry forbids the line. Only the main shares of the kinetic energy are given.", "The remaining notes are on the crystal's structure and ground state.", "In our tests on five chlorides and bromides, the gap in r²SCAN with a U was up to 1.5 eV too narrow. We have tested no fluoride, whose gap may be several eV too narrow.", "r²SCAN+U can choose the wrong magnetic order, or give one to a crystal that really has none.", "With a U, an order of the d orbitals can distort a crystal far more than it really does."], "caution": "Some of these results are doubtful; see the notes after them.", "values": {"infrared_active_lines": 12, "strongest_line_cm-1": 505, "its_intensity_km_per_mol": 925, "total_intensity_km_per_mol": 3722, "highest_polar_longitudinal_frequency_cm-1": 678, "lines": [{"frequency_cm-1": 85, "symmetry": "Ag", "relative_intensity": null, "raman_active": true, "kinetic_energy": "F 100%"}, {"frequency_cm-1": 118, "symmetry": "Ag", "relative_intensity": null, "raman_active": true, "kinetic_energy": "F 100%"}, {"frequency_cm-1": 163, "symmetry": "Au", "relative_intensity": 14, "raman_active": false, "kinetic_energy": "F 87%"}, {"frequency_cm-1": 167, "symmetry": "Au", "relative_intensity": 6, "raman_active": false, "kinetic_energy": "F 94%"}, {"frequency_cm-1": 170, "symmetry": "Ag", "relative_intensity": null, "raman_active": true, "kinetic_energy": "F 100%"}, {"frequency_cm-1": 198, "symmetry": "Au", "relative_intensity": 7, "raman_active": false, "kinetic_energy": "F 78%, Fe 17%"}, {"frequency_cm-1": 209, "symmetry": "Ag", "relative_intensity": null, "raman_active": true, "kinetic_energy": "F 100%"}, {"frequency_cm-1": 218, "symmetry": "Au", "relative_intensity": 30, "raman_active": false, "kinetic_energy": "F 56%, Fe 28%, Co 16%"}, {"frequency_cm-1": 221, "symmetry": "Au", "relative_intensity": 18, "raman_active": false, "kinetic_energy": "F 64%, Co 23%"}, {"frequency_cm-1": 225, "symmetry": "Au", "relative_intensity": 27, "raman_active": false, "kinetic_energy": "F 51%, Fe 26%, Co 24%"}, {"frequency_cm-1": 279, "symmetry": "Ag", "relative_intensity": null, "raman_active": true, "kinetic_energy": "F 100%"}, {"frequency_cm-1": 295, "symmetry": "Ag", "relative_intensity": null, "raman_active": true, "kinetic_energy": "F 100%"}, {"frequency_cm-1": 309, "symmetry": "Ag", "relative_intensity": null, "raman_active": true, "kinetic_energy": "F 100%"}, {"frequency_cm-1": 369, "symmetry": "Au", "relative_intensity": 17, "raman_active": false, "kinetic_energy": "Fe 41%, Co 39%, F 20%"}, {"frequency_cm-1": 375, "symmetry": "Au", "relative_intensity": 18, "raman_active": false, "kinetic_energy": "Co 42%, Fe 36%, F 22%"}, {"frequency_cm-1": 386, "symmetry": "Au", "relative_intensity": 0, "raman_active": false, "kinetic_energy": "Co 41%, Fe 40%, F 20%"}, {"frequency_cm-1": 439, "symmetry": "Ag", "relative_intensity": null, "raman_active": true, "kinetic_energy": "F 100%", "motion": "stretches Co–F and Fe–F"}, {"frequency_cm-1": 497, "symmetry": "Au", "relative_intensity": 82, "raman_active": false, "kinetic_energy": "F 88%", "motion": "stretches Co–F and Fe–F"}, {"frequency_cm-1": 505, "symmetry": "Au", "relative_intensity": 100, "raman_active": false, "kinetic_energy": "F 84%", "motion": "stretches Fe–F and Co–F"}, {"frequency_cm-1": 513, "symmetry": "Au", "relative_intensity": 84, "raman_active": false, "kinetic_energy": "F 85%", "motion": "stretches Co–F and Fe–F"}, {"frequency_cm-1": 624, "symmetry": "Ag", "relative_intensity": null, "raman_active": true, "kinetic_energy": "F 100%", "motion": "stretches Co–F and Fe–F"}]}, "structure": {"cell": {"a": 5.015, "b": 5.047, "c": 5.318, "alpha": 62.34, "beta": 62.09, "gamma": 60.72}, "sites": [["Co", "1a", 0, 0, 0], ["Fe", "1h", 0.5, 0.5, 0.5], ["F", "2i", 0.1357, 0.3572, 0.7534], ["F", "2i", 0.2448, 0.8586, 0.2522], ["F", "2i", 0.3641, 0.7505, 0.7486]], "relaxed_in": "r²SCAN+U (U = 2.3 eV on Co and 2.5 eV on Fe)", "starting_structure": "a calculated one from the Open Quantum Materials Database"}, "ground_state": {"method": "r²SCAN+U", "program": "dft", "energy_above_hull_meV_per_atom": 2, "magnetic_order": "ferrimagnetic"}, "notes_on_the_results": {"notes": ["The second strongest line, at 513 cm⁻¹, is 84% as strong as the strongest, so a small error could make them change places.", "The Born charges, as means over directions and each element's atoms, are 3.71 for Co, 3.96 for Fe and −1.28 for F. A line's dipole needn't follow from the mean Born charges, since their principal values run from −2.55 to −0.62 for F.", "The remaining notes are on the crystal's structure and ground state.", "The crystal's relaxation began in space group R-3 with 8 atoms in the primitive cell, and didn't keep that symmetry."]}, "run_times": {"this_property": ["r²SCAN+U finite-difference Γ-point phonons with their ground state (8 atoms, 168 k-points, spin-polarised): 2.0 min on 16 vCPUs (AMD EPYC).", "r²SCAN+U single point with Berry-phase polarisation, 25 runs (8 atoms, 6×6×6 k-mesh, spin-polarised): 11 to 33 s each on 16 vCPUs, summing to 8.6 min.", "HSE06 single point, with its SCF unconverged (8 atoms, 48 k-points, spin-polarised): 51 s on 16 vCPUs (Intel Xeon).", "HSE06 single point (8 atoms, 48 k-points, spin-polarised): 4.4 min on 16 vCPUs (Intel Xeon).", "HSE06 DFPT permittivity and Born charges with their ground state (8 atoms, 48 k-points, further k-points of its own for the field's response, spin-polarised): 3.1 min on 16 vCPUs (Intel Xeon).", "Together these used 5.1 vCPU-hours."]}}